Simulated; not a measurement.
{"film": "amorphous InGaZnO₄", "gas": "H₂O", "bond": "Ga–O", "reaction": "Ga–O + H₂O → Ga–OH + H–O", "method": "Plane-wave PAW DFT in VASP 6.6.1, at Γ, in fixed periodic cells with one molecule and no spin. The learned potential PET-MAD, with D3(BJ), proposed paths from each bond's roomiest sides, chose the bonds that DFT repeats, and chose the optimiser's steps. r²SCAN+rVV10 converged every minimum and saddle on its own forces at 400 eV, and relaxed down both sides of each saddle. Vibrations, and the energies that an outcome or a doubt quotes, are also at those settings. The other energies are single points at those structures, at 600 eV and with harder PAW datasets for most non-metals, in r²SCAN+rVV10, r²SCAN, rev-vdW-DF2 and PBE0-D3(BJ), of which the last three may prefer other structures. The top and the products were also tried as a triplet and with opposed spins, in r²SCAN+rVV10.", "cells": "The film is modelled by 6 periodic cells, with no surface, which were chosen from 8 for a low energy and a wide gap. First the learned potential PET-MAD-S 1.6 quenched them from the melt at a median of about 60 K/ps, with springs to keep hot anions from pairing. r²SCAN, in an earlier build of our DFT code, then aged each by keeping whichever of over 100 local disturbances lowered it, and r²SCAN+rVV10 relaxed it to zero stress. This record uses 3 of them, with their atoms relaxed again in VASP.", "atoms_in_a_cell": {"Ga": 15, "In": 15, "O": 60, "Zn": 15}, "check_against_measurements": "These reactions missed our check against the literature, which is thin, and covers only H₂O and H₂ at Si–O, Ge–O, Si–Si and Si–N. With zero-point energies, r²SCAN+rVV10's lowest energies of reaction were 0.5 to 1.6 eV under four measured enthalpies, in silica, a sodium silicate and amorphous silicon, with one sign right. That mean error of 1.1 eV, or 530% of their size, misses both our first mark of 35% and the looser 0.3 eV that replaced it. Looking afterwards, we found each measured value between our lowest and typical ones, so these quickly made cells' most strained bonds are probably weaker than those that such measurements see. Only two of three measured orders were right, as H₂ came out harder to free from silicon than from its nitride. Two barriers met their mark of 25% on average, which says little: H₂'s release from silicon was 36% too high, and SiO₂'s typical barrier for H₂O matched a value that a model only extrapolates from the growth of cracks.", "known_errors": "In 14 such reactions of small molecules, all four functionals put the top too low against CCSD(T), by 0.16 to 0.23 eV on average (12 to 18%). So their agreement doesn't bound the error, and a rate may be 10³ to 10⁴ times too high at 25 °C, though tunnelling would raise the true one. Their energies of reaction were 0.03 to 0.05 eV off (4 to 8%). At 26 bonds in films, none of them a sulphide or selenide, our second DFT code agreed in r²SCAN+rVV10 to about 0.01 eV (1 to 2%). So did a 2×2×2 mesh, but for In₂O₃ and silicon's Si–Si, where it was 0.05 to 0.08 eV higher (3 to 13%). The search can miss the molecule's lowest pose near a bond, which leaves a barrier too low. The rest is by the learned potential. In a cell twice as wide, tops moved by 0.05 eV on average (3%) and products by 0.08 eV (13%), mostly down. The choice of random bonds leaves a typical value unsure by about 0.2 eV (11% of a top, and 27% of an energy of reaction), and a lowest value depends on these cells' few most strained bonds. The search is less sure in a film with a metal. In three of six such cases, twice the effort found a top or products 0.3 to 0.4 eV lower (about half the lowest values' mean size). It moved medians by up to 0.4 eV (45% of their mean size) for H₂O, and by up to 1.9 eV (160%) for HBr in Al₂O₃, so a large molecule's typical values in a dense film mean little.", "definitions": "The molecule H–Y splits across one of the film's bonds M–X, to give M–Y and X–H. Here M is Ga, X is O, and Y is the molecule's O. At a metal, Y usually ends among several cations, of which M is only one and needn't be the nearest, so a film's different bonds can give much the same products. Energies over the free gas include the strain of making room in a cell of fixed volume, which a surface would spare, and which can outweigh the bonds' own energies in a dense film or for a large molecule. The molecule reacts alone, inside the film. A second molecule, a surface, a charge or a radical can lower the barrier greatly. Other reactions, as where H goes to an atom that isn't bonded to M, weren't searched, and may be easier or end lower. These products too may lie lower once they have moved further apart. The top is the path's highest saddle, and the barrier counts from the lowest minimum found before it, which is usually the intact molecule near the bond or bound to M. Its way through the film to that minimum isn't included, and may be the slower step. The potential also proposed other forms of the molecule and of the products near the path's two ends, and the ways between those and the path weren't followed. The energy of reaction is that of the products' lowest form found. Where the film relaxed lower once the gas was taken away, energies count from that. Rates are for one bond, by harmonic transition-state theory, with no tunnelling or back reaction. Only the molecule, M, X and X's own H vibrate, none more softly than 60 cm⁻¹. A prefactor goes with the barrier as given, and so holds the zero-point term. The rate at 1 bar is the rate once there times the chance that a molecule is there, in equilibrium with an ideal gas, and free energies have each gas at 1 bar. The film needn't last at these temperatures.", "search": "The cells have 200 such bonds. The potential searched 24 at random, and 24 more whose tops or products were their cell's lowest in a quicker look at the rest. At the random ones it found a saddle at 12, products that didn't last at 4, no path at 2, the molecule falling apart once it was put there at 2, other bonds reacting too or instead at 2 and the molecule splitting at another bond first at 2. Those counts aren't DFT's.", "summary_eV": {"the lowest top over the free gas": {"r²SCAN+rVV10": -0.34, "r²SCAN": -0.06, "rev-vdW-DF2": -0.01, "PBE0-D3(BJ)": -0.18, "note": "Of the 6 bonds studied, the molecule falls apart from a start with the bond already open at 1 and splits at another bond first at 1. The lowest start from which it falls apart lies about 0.2 eV under the free gas, in r²SCAN+rVV10. The path's own end is only 0.05 eV under its top, so the way on to the products' lowest form may pass higher."}, "the barrier at the bond with the lowest top": {"r²SCAN+rVV10": 0.87, "r²SCAN": 0.87, "rev-vdW-DF2": 0.98, "PBE0-D3(BJ)": 0.9, "note": "Of the 6 bonds studied, the molecule falls apart from a start with the bond already open at 1 and splits at another bond first at 1. The path's own end is only 0.05 eV under its top, so the way on to the products' lowest form may pass higher."}, "the lowest energy of reaction": {"r²SCAN+rVV10": -0.9, "r²SCAN": -0.58, "rev-vdW-DF2": -0.9, "PBE0-D3(BJ)": -0.57, "note": "M and X stay bonded."}, "a typical top over the free gas": {"r²SCAN+rVV10": 1.23, "r²SCAN": 1.51, "rev-vdW-DF2": 1.54, "PBE0-D3(BJ)": 1.4, "note": "It's over 3 bonds. The potential found a path of this reaction's own at only 14 of 24 random bonds. M and X stay bonded at 3 of them. A doubt at one of them: With the gas taken from the path's start, the film relaxes to a form 0.33 eV over its first, so energies over the bare film may be too high by as much, and the barrier off by as much. A doubt at one of them: The path's stretches weren't all joined by saddles' own descents, so it may have a further hump."}, "a typical barrier": {"note": "None is given at a metal, where it would mostly measure dragging a bound molecule from another cation to a crowded bond."}, "a typical energy of reaction": {"r²SCAN+rVV10": 0.48, "r²SCAN": 0.76, "rev-vdW-DF2": 0.82, "PBE0-D3(BJ)": 0.65, "note": "It's over 3 bonds. The potential found a path of this reaction's own at only 14 of 24 random bonds. M and X stay bonded at 3 of them. A doubt at one of them: With the gas taken from the path's start, the film relaxes to a form 0.33 eV over its first, so energies over the bare film may be too high by as much, and the barrier off by as much."}}, "methods_agree_on": {"the sign of the lowest energy of reaction": true, "the sign of a typical energy of reaction": true, "the order of the bonds' tops": true, "the order of their energies of reaction": true}, "bonds": [{"cell": 1, "atoms_M_and_X": [3, 44], "chosen_for": "a low top", "outcome": "With the bond already open, the molecule falls apart. It was let go from a structure that the potential had relaxed with the molecule held together, which is no minimum, and which r²SCAN+rVV10 at 400 eV puts about 0.2 eV under the free gas. ", "over_the_free_gas_and_the_bare_film_eV": {"products": {"r²SCAN+rVV10": -0.43, "r²SCAN": -0.16, "rev-vdW-DF2": -0.07, "PBE0-D3(BJ)": -0.34}}, "r²SCAN+rVV10": {"zero-point_energies_to_add_eV": {"products": 0.11}, "bare_film": {"M's_neighbours_Å": "O 1.85, O 1.91, O 1.94, O 1.95, O 2.13", "X's_neighbours_Å": "Zn 1.93, Zn 1.95, In 2.11, Ga 2.13", "angles_at_X_from_M_degrees": [93, 121, 129], "distances_Å": {"M–X": 2.13}, "Bader_charges": {"M": 1.94, "X": -1.26}, "gap_at_Γ_eV": {"r²SCAN+rVV10": 1.49, "PBE0-D3(BJ)": 3.42}}, "products": {"distances_Å": {"M–X": 3.08, "M–Y": 1.91, "Y–H": 1.45, "X–H": 1.03}, "Bader_charges": {"M": 1.92, "X": -1.29, "Y": -1.32, "H": 0.65}, "Y's_neighbours_Å": "H 1.02, Ga 1.91, Zn 2.10", "other_bonds_changed": {"made": {"Zn–O(Y)": 1}}, "gap_at_Γ_eV": {"r²SCAN+rVV10": 1.35, "PBE0-D3(BJ)": 3.27}}, "atoms_about_M_in_the_products_Å": "Ga(M) 0.00 0.00 0.00; O -0.65 0.27 -1.70; O(Y) 0.25 -1.55 1.09; O 1.85 -0.30 -0.40; O 0.38 1.77 0.65; O -1.99 0.09 0.86; H(H) 0.19 -0.68 2.25; H -0.53 -2.19 0.96; In 2.41 1.60 0.15; Zn 2.02 -2.17 0.15; O(X) -0.04 -0.11 3.08; Zn -1.77 0.71 2.78; O -1.55 -3.20 0.68; Zn 1.34 1.03 3.79; O -2.31 -1.83 3.02; In -0.54 -1.86 4.20; O 1.54 -2.15 4.38; O 0.04 1.35 5.45", "rates": {"25 °C": {"free_energy_of_reaction_eV": 0.14}, "400 °C": {"free_energy_of_reaction_eV": 0.83}, "900 °C": {"free_energy_of_reaction_eV": 1.72}}}}, {"cell": 2, "atoms_M_and_X": [3, 47], "chosen_for": "being typical", "outcome": "The path has one saddle. The barrier counts from another minimum of the molecule's, which lies 0.79 eV under the path's start. The molecule rests on another atom than M, and the barrier includes its move from there, where it may split more easily. With the rest of the film held, the reacting atoms have no unstable vibration at the top, so their softest stands in for it, and any rate is rougher. M and X stay bonded in the products.", "over_the_free_gas_and_the_bare_film_eV": {"before the top": {"r²SCAN+rVV10": -0.32, "r²SCAN": -0.03, "rev-vdW-DF2": -0.01, "PBE0-D3(BJ)": -0.2}, "top": {"r²SCAN+rVV10": 0.89, "r²SCAN": 1.15, "rev-vdW-DF2": 1.24, "PBE0-D3(BJ)": 0.93}, "products": {"r²SCAN+rVV10": 0.06, "r²SCAN": 0.34, "rev-vdW-DF2": 0.41, "PBE0-D3(BJ)": 0.14}}, "barrier_eV": {"r²SCAN+rVV10": 1.2, "r²SCAN": 1.19, "rev-vdW-DF2": 1.25, "PBE0-D3(BJ)": 1.14}, "r²SCAN+rVV10": {"zero-point_energies_to_add_eV": {"before the top": 0.09, "top": 0.1, "products": 0.09}, "bare_film": {"M's_neighbours_Å": "O 1.83, O 1.87, O 1.89, O 1.96, O 2.22", "X's_neighbours_Å": "Ga 1.87, Zn 1.99, Zn 2.11, In 2.16", "angles_at_X_from_M_degrees": [103, 106, 131], "distances_Å": {"M–X": 1.87}, "Bader_charges": {"M": 1.92, "X": -1.3}, "gap_at_Γ_eV": {"r²SCAN+rVV10": 1.32, "PBE0-D3(BJ)": 3.24}}, "before the top": {"distances_Å": {"M–X": 1.86, "M–Y": 3.83, "Y–H": 0.98, "X–H": 4.04}, "Bader_charges": {"M": 1.9, "X": -1.3, "Y": -1.32, "H": 0.64}, "Y's_neighbours_Å": "H 0.98, H 1.05, Zn 2.08, Zn 2.26", "other_bonds_changed": {"made": {"In–O": 2, "Zn–O(Y)": 1}, "parted": {"In–O": 2}}, "gap_at_Γ_eV": {"r²SCAN+rVV10": 1.51, "PBE0-D3(BJ)": 3.43}}, "top": {"distances_Å": {"M–X": 1.96, "M–Y": 2.46, "Y–H": 1.47, "X–H": 1.02}, "Bader_charges": {"M": 1.95, "X": -1.31, "Y": -1.33, "H": 0.61}, "other_bonds_changed": {"made": {"Zn–O(Y)": 2}, "parted": {"In–O": 1, "O(X)–Zn": 1}}, "gap_at_Γ_eV": {"r²SCAN+rVV10": 1.38, "PBE0-D3(BJ)": 3.31}}, "products": {"distances_Å": {"M–X": 1.93, "M–Y": 1.98, "Y–H": 3.28, "X–H": 1.04}, "Bader_charges": {"M": 1.99, "X": -1.34, "Y": -1.33, "H": 0.65}, "Y's_neighbours_Å": "H 1.01, Zn 1.93, Ga 1.98, Zn 2.18", "other_bonds_changed": {"made": {"O–Zn": 1, "Zn–O(Y)": 1}, "parted": {"Ga–O": 1, "O(X)–Zn": 2}}, "gap_at_Γ_eV": {"r²SCAN+rVV10": 1.38, "PBE0-D3(BJ)": 3.32}}, "atoms_about_M_at_the_top_Å": "Ga(M) 0.00 0.00 0.00; O 1.53 -0.98 0.39; O 0.43 1.22 -1.36; O -0.52 -1.16 -1.46; O(X) -1.44 -0.55 1.21; H(H) -1.95 0.14 0.65; O 0.35 1.59 1.36; O(Y) -2.07 1.31 -0.23; Ga 0.89 -0.12 -2.64; H -2.25 1.99 0.49; Zn -1.28 2.16 -1.90; In -1.28 1.04 2.75; Ga -0.27 3.38 0.93; Zn -3.50 0.11 -0.92; Zn -2.98 -2.01 1.26; O -1.95 2.79 1.75; O -3.30 -1.87 -0.66; O -2.89 0.90 -2.56; O -0.58 -0.42 4.03; O -0.97 3.92 -0.73; O -1.90 -3.09 2.40; O -4.95 0.66 0.14", "rates": {"25 °C": {"log10_prefactor_per_s": 12.5, "log10_rate_once_there_per_s": -7.9, "log10_rate_at_1_bar_per_s": -11.8, "its_range_over_the_methods": [-17.7, -11.8], "free_energy_of_reaction_eV": 0.61}, "400 °C": {"log10_prefactor_per_s": 12.5, "log10_rate_once_there_per_s": 3.5, "log10_rate_at_1_bar_per_s": -3.1, "its_range_over_the_methods": [-5.7, -3.1], "free_energy_of_reaction_eV": 1.29}, "900 °C": {"log10_prefactor_per_s": 12.5, "log10_rate_once_there_per_s": 7.3, "log10_rate_at_1_bar_per_s": 0.0, "its_range_over_the_methods": [-1.5, 0.0], "free_energy_of_reaction_eV": 2.16}}}}, {"cell": 2, "atoms_M_and_X": [5, 71], "chosen_for": "being typical", "outcome": "The path has one saddle. The molecule rests on another atom than M, and the barrier includes its move from there, where it may split more easily. The products' lowest form is 0.48 eV under the path's own end. M and X stay bonded in the products.", "over_the_free_gas_and_the_bare_film_eV": {"before the top": {"r²SCAN+rVV10": 1.12, "r²SCAN": 1.42, "rev-vdW-DF2": 1.37, "PBE0-D3(BJ)": 1.37}, "top": {"r²SCAN+rVV10": 1.31, "r²SCAN": 1.62, "rev-vdW-DF2": 1.55, "PBE0-D3(BJ)": 1.6}, "products": {"r²SCAN+rVV10": 0.6, "r²SCAN": 0.89, "rev-vdW-DF2": 0.91, "PBE0-D3(BJ)": 0.85}}, "barrier_eV": {"r²SCAN+rVV10": 0.2, "r²SCAN": 0.2, "rev-vdW-DF2": 0.18, "PBE0-D3(BJ)": 0.23}, "r²SCAN+rVV10": {"zero-point_energies_to_add_eV": {"before the top": 0.12, "top": 0.0, "products": 0.11}, "top's_imaginary_wavenumber_with_the_rest_of_the_film_held_per_cm": 608, "bare_film": {"M's_neighbours_Å": "O 1.82, O 1.84, O 1.85, O 1.86", "X's_neighbours_Å": "Ga 1.81, Ga 1.84, Zn 1.97", "angles_at_X_from_M_degrees": [118, 122], "distances_Å": {"M–X": 1.84}, "Bader_charges": {"M": 1.86, "X": -1.28}, "gap_at_Γ_eV": {"r²SCAN+rVV10": 1.32, "PBE0-D3(BJ)": 3.24}}, "before the top": {"distances_Å": {"M–X": 1.86, "M–Y": 2.75, "Y–H": 1.0, "X–H": 1.76}, "Bader_charges": {"M": 1.84, "X": -1.3, "Y": -1.31, "H": 0.64}, "Y's_neighbours_Å": "H 1.00, H 1.01, Zn 2.14, In 2.37", "other_bonds_changed": {"made": {"Ga–O": 1, "In–O": 2, "In–O(Y)": 1, "O–Zn": 1, "Zn–O(Y)": 1}, "parted": {"In–O": 2, "O–Zn": 1}}, "gap_at_Γ_eV": {"r²SCAN+rVV10": 1.29, "PBE0-D3(BJ)": 3.19}}, "top": {"distances_Å": {"M–X": 1.91, "M–Y": 2.56, "Y–H": 1.26, "X–H": 1.19}, "Bader_charges": {"M": 1.85, "X": -1.3, "Y": -1.27, "H": 0.62}, "other_bonds_changed": {"made": {"Ga–O": 1, "In–O": 2, "In–O(Y)": 1}, "parted": {"In–O": 1, "O–Zn": 1}}, "gap_at_Γ_eV": {"r²SCAN+rVV10": 1.3, "PBE0-D3(BJ)": 3.19}}, "products": {"distances_Å": {"M–X": 1.96, "M–Y": 2.05, "Y–H": 3.78, "X–H": 1.0}, "Bader_charges": {"M": 1.9, "X": -1.3, "Y": -1.32, "H": 0.64}, "Y's_neighbours_Å": "H 1.02, Zn 2.01, Ga 2.05, In 2.21", "other_bonds_changed": {"made": {"Ga–O": 2, "In–O": 1, "In–O(Y)": 1, "O–Zn": 1, "Zn–O(Y)": 1}, "parted": {"In–O": 1, "O–Zn": 1}}, "gap_at_Γ_eV": {"r²SCAN+rVV10": 1.25, "PBE0-D3(BJ)": 3.16}}, "atoms_about_M_at_the_top_Å": "Ga(M) 0.00 0.00 0.00; O -1.49 -1.03 -0.23; O 1.32 -1.25 0.17; O 0.25 1.19 -1.38; O(X) -0.27 1.26 1.41; H(H) 0.88 1.47 1.21; O(Y) 2.07 1.27 0.82; Zn 1.14 -1.79 2.04; In -0.64 -2.25 -1.82; Zn 3.01 -0.36 -0.23; H 2.31 1.99 0.21; Zn 0.44 3.03 -0.66; Ga -1.88 2.25 1.21; O 1.44 -0.22 3.15; Zn -0.04 1.01 3.54; O 0.17 4.03 0.94; In 3.08 1.48 2.77; O -2.56 2.43 2.90; O 1.17 2.49 3.75; Ga 1.04 4.01 2.63; O 2.80 3.52 1.98", "rates": {"25 °C": {"log10_prefactor_per_s": 14.6, "log10_rate_once_there_per_s": 11.3, "log10_rate_at_1_bar_per_s": -17.3, "its_range_over_the_methods": [-22.4, -17.3], "free_energy_of_reaction_eV": 1.17}, "400 °C": {"log10_prefactor_per_s": 13.7, "log10_rate_once_there_per_s": 12.3, "log10_rate_at_1_bar_per_s": -5.3, "its_range_over_the_methods": [-7.5, -5.3], "free_energy_of_reaction_eV": 1.84}, "900 °C": {"log10_prefactor_per_s": 13.5, "log10_rate_once_there_per_s": 12.7, "log10_rate_at_1_bar_per_s": -1.0, "its_range_over_the_methods": [-2.3, -1.0], "free_energy_of_reaction_eV": 2.69}}}, "doubts": ["Some of these results are doubtful; see the notes after them."], "notes_on_the_results": {"doubts": ["With the gas taken from the path's start, the film relaxes to a form 0.33 eV over its first, so energies over the bare film may be too high by as much, and the barrier off by as much."]}}, {"cell": 2, "atoms_M_and_X": [11, 60], "chosen_for": "being typical", "no_result": "r²SCAN+rVV10 gave no result here. The search hadn't ended after 129 DFT calculations."}, {"cell": 3, "atoms_M_and_X": [8, 40], "chosen_for": "a low top", "outcome": "The path has one saddle. The molecule rests on another atom than M, and the barrier includes its move from there, where it may split more easily. The products' lowest form is 0.31 eV under the path's own end.", "over_the_free_gas_and_the_bare_film_eV": {"before the top": {"r²SCAN+rVV10": -1.22, "r²SCAN": -0.93, "rev-vdW-DF2": -0.99, "PBE0-D3(BJ)": -1.08}, "top": {"r²SCAN+rVV10": -0.34, "r²SCAN": -0.06, "rev-vdW-DF2": -0.01, "PBE0-D3(BJ)": -0.18}, "products": {"r²SCAN+rVV10": -0.67, "r²SCAN": -0.39, "rev-vdW-DF2": -0.41, "PBE0-D3(BJ)": -0.48}}, "barrier_eV": {"r²SCAN+rVV10": 0.87, "r²SCAN": 0.87, "rev-vdW-DF2": 0.98, "PBE0-D3(BJ)": 0.9}, "r²SCAN+rVV10": {"zero-point_energies_to_add_eV": {"before the top": 0.1, "top": 0.09, "products": 0.12}, "top's_imaginary_wavenumber_with_the_rest_of_the_film_held_per_cm": 48, "bare_film": {"M's_neighbours_Å": "O 1.87, O 1.91, O 1.91, O 1.98, O 2.00", "X's_neighbours_Å": "Ga 1.81, Ga 1.91, In 2.14", "angles_at_X_from_M_degrees": [104, 105], "distances_Å": {"M–X": 1.91}, "Bader_charges": {"M": 1.94, "X": -1.28}, "gap_at_Γ_eV": {"r²SCAN+rVV10": 1.43, "PBE0-D3(BJ)": 3.34}}, "before the top": {"distances_Å": {"M–X": 1.95, "M–Y": 2.96, "Y–H": 1.0, "X–H": 1.59}, "Bader_charges": {"M": 1.94, "X": -1.29, "Y": -1.34, "H": 0.64}, "Y's_neighbours_Å": "H 1.00, H 1.04, Zn 2.00", "other_bonds_changed": {"made": {"Ga–O": 1, "Zn–O(Y)": 1}, "parted": {"Ga–O": 1}}, "gap_at_Γ_eV": {"r²SCAN+rVV10": 1.52, "PBE0-D3(BJ)": 3.43}}, "top": {"distances_Å": {"M–X": 2.61, "M–Y": 1.99, "Y–H": 3.07, "X–H": 0.97}, "Bader_charges": {"M": 1.97, "X": -1.29, "Y": -1.28, "H": 0.62}, "other_bonds_changed": {"made": {"Ga–O": 1, "Zn–O(Y)": 1}, "parted": {"Ga–O": 1}}, "gap_at_Γ_eV": {"r²SCAN+rVV10": 1.42, "PBE0-D3(BJ)": 3.33}}, "products": {"distances_Å": {"M–X": 2.82, "M–Y": 2.12, "Y–H": 1.51, "X–H": 1.02}, "Bader_charges": {"M": 1.95, "X": -1.32, "Y": -1.29, "H": 0.66}, "Y's_neighbours_Å": "H 0.98, Zn 1.97, Ga 2.12", "other_bonds_changed": {"made": {"Ga–O": 1, "Zn–O(Y)": 1}}, "gap_at_Γ_eV": {"r²SCAN+rVV10": 1.53, "PBE0-D3(BJ)": 3.42}}, "atoms_about_M_at_the_top_Å": "Ga(M) 0.00 0.00 0.00; O 0.06 -0.87 -1.70; O -1.34 1.36 -0.27; O 1.37 -0.54 1.24; O -1.15 -1.32 0.91; O(Y) 1.26 1.27 -0.89; O(X) 0.61 1.98 1.58; H 1.91 1.74 -0.35; Zn 1.90 0.15 -2.32; Ga -1.03 2.78 1.30; In 1.68 0.69 2.96; H(H) 1.13 2.78 1.78; In -1.13 2.81 -1.80; O 0.34 2.37 -3.26; O 2.90 2.42 2.76; O -0.77 3.88 2.79; O 1.44 4.69 0.26; In 3.17 4.13 1.40; Ga 2.29 3.56 4.28; O 1.92 4.96 3.04", "rates": {"25 °C": {"log10_prefactor_per_s": 12.7, "log10_rate_once_there_per_s": -2.1, "log10_rate_at_1_bar_per_s": -2.1, "its_range_over_the_methods": [-3.9, -2.0], "free_energy_of_reaction_eV": -0.09}, "400 °C": {"log10_prefactor_per_s": 13.0, "log10_rate_once_there_per_s": 6.5, "log10_rate_at_1_bar_per_s": 6.2, "its_range_over_the_methods": [4.2, 6.2], "free_energy_of_reaction_eV": 0.57}, "900 °C": {"log10_prefactor_per_s": 13.2, "log10_rate_once_there_per_s": 9.4, "log10_rate_at_1_bar_per_s": 6.0, "its_range_over_the_methods": [4.6, 6.0], "free_energy_of_reaction_eV": 1.42}}}, "doubts": ["Some of these results are doubtful; see the notes after them."], "notes_on_the_results": {"doubts": ["The path's own end is only 0.05 eV under its top, so the way on to the products' lowest form may pass higher."]}}, {"cell": 3, "atoms_M_and_X": [11, 69], "chosen_for": "a low top and low products", "outcome": "By DFT, the molecule splits at another bond first, so only these products are given, as DFT relaxed them from the potential's. M and X stay bonded in the products.", "over_the_free_gas_and_the_bare_film_eV": {"products": {"r²SCAN+rVV10": -0.9, "r²SCAN": -0.58, "rev-vdW-DF2": -0.9, "PBE0-D3(BJ)": -0.57}}, "r²SCAN+rVV10": {"zero-point_energies_to_add_eV": {"products": 0.11}, "bare_film": {"M's_neighbours_Å": "O 1.84, O 1.84, O 1.86, O 1.87", "X's_neighbours_Å": "Ga 1.84, Ga 1.85, Zn 2.28", "angles_at_X_from_M_degrees": [111, 123], "distances_Å": {"M–X": 1.84}, "Bader_charges": {"M": 1.89, "X": -1.3}, "gap_at_Γ_eV": {"r²SCAN+rVV10": 1.43, "PBE0-D3(BJ)": 3.34}}, "products": {"distances_Å": {"M–X": 1.93, "M–Y": 1.98, "Y–H": 2.2, "X–H": 0.97}, "Bader_charges": {"M": 1.94, "X": -1.29, "Y": -1.33, "H": 0.6}, "Y's_neighbours_Å": "H 1.00, Ga 1.98, In 2.21", "other_bonds_changed": {"made": {"Ga–O": 4, "In–O(Y)": 1, "O–Zn": 2}, "parted": {"Ga–O": 4, "In–O": 1, "O–Zn": 2}}, "gap_at_Γ_eV": {"r²SCAN+rVV10": 1.42, "PBE0-D3(BJ)": 3.36}}, "atoms_about_M_in_the_products_Å": "Ga(M) 0.00 0.00 0.00; O -0.84 -1.69 0.11; O 1.86 -0.51 0.06; O(X) 0.29 0.77 -1.75; O(Y) -1.84 0.72 -0.15; O 0.12 0.89 1.81; H(H) -0.56 1.21 -1.88; H -1.79 1.64 -0.52; Zn 2.86 1.04 -0.53; Ga -2.62 -1.70 -0.48; Zn 0.59 3.32 -0.70; O -1.25 3.18 -1.21; In -3.23 0.84 1.55; O 2.38 2.82 -1.26; O -2.44 2.69 1.89; O -4.00 -0.83 0.44; Ga -0.01 0.40 -4.14; O -1.58 1.32 -3.72; Zn 1.92 2.47 -3.14; O 1.82 0.61 -4.01; Zn -1.29 3.19 -3.14; O -4.62 1.69 0.01", "rates": {"25 °C": {"free_energy_of_reaction_eV": -0.34}, "400 °C": {"free_energy_of_reaction_eV": 0.27}, "900 °C": {"free_energy_of_reaction_eV": 1.05}}}}, {"cell": 3, "atoms_M_and_X": [12, 84], "chosen_for": "being typical", "outcome": "The path has one saddle. The barrier counts from another minimum of the molecule's, which lies 0.42 eV under the path's start. The molecule rests on another atom than M, and the barrier includes its move from there, where it may split more easily. M and X stay bonded in the products.", "over_the_free_gas_and_the_bare_film_eV": {"before the top": {"r²SCAN+rVV10": 0.37, "r²SCAN": 0.65, "rev-vdW-DF2": 0.68, "PBE0-D3(BJ)": 0.49}, "top": {"r²SCAN+rVV10": 1.49, "r²SCAN": 1.77, "rev-vdW-DF2": 1.82, "PBE0-D3(BJ)": 1.66}, "products": {"r²SCAN+rVV10": 0.78, "r²SCAN": 1.05, "rev-vdW-DF2": 1.14, "PBE0-D3(BJ)": 0.95}}, "barrier_eV": {"r²SCAN+rVV10": 1.12, "r²SCAN": 1.12, "rev-vdW-DF2": 1.14, "PBE0-D3(BJ)": 1.18}, "r²SCAN+rVV10": {"zero-point_energies_to_add_eV": {"before the top": 0.08, "top": 0.02, "products": 0.13}, "top's_imaginary_wavenumber_with_the_rest_of_the_film_held_per_cm": 614, "bare_film": {"M's_neighbours_Å": "O 1.82, O 1.84, O 1.84, O 1.88", "X's_neighbours_Å": "Ga 1.84, Ga 1.87, Zn 1.92", "angles_at_X_from_M_degrees": [115, 122], "distances_Å": {"M–X": 1.84}, "Bader_charges": {"M": 1.9, "X": -1.29}, "gap_at_Γ_eV": {"r²SCAN+rVV10": 1.43, "PBE0-D3(BJ)": 3.34}}, "before the top": {"distances_Å": {"M–X": 1.84, "M–Y": 3.02, "Y–H": 1.03, "X–H": 3.02}, "Bader_charges": {"M": 1.88, "X": -1.29, "Y": -1.36, "H": 0.65}, "Y's_neighbours_Å": "H 1.03, H 1.06, Ga 1.93", "other_bonds_changed": {"made": {"Ga–O(Y)": 1, "O–Zn": 1}}, "gap_at_Γ_eV": {"r²SCAN+rVV10": 1.48, "PBE0-D3(BJ)": 3.39}}, "top": {"distances_Å": {"M–X": 1.98, "M–Y": 2.26, "Y–H": 1.22, "X–H": 1.23}, "Bader_charges": {"M": 1.92, "X": -1.3, "Y": -1.3, "H": 0.61}, "other_bonds_changed": {"made": {"In–O(Y)": 1}}, "gap_at_Γ_eV": {"r²SCAN+rVV10": 1.45, "PBE0-D3(BJ)": 3.36}}, "products": {"distances_Å": {"M–X": 2.02, "M–Y": 1.99, "Y–H": 2.5, "X–H": 1.0}, "Bader_charges": {"M": 1.95, "X": -1.31, "Y": -1.31, "H": 0.65}, "Y's_neighbours_Å": "H 0.98, Ga 1.99, In 2.27, In 2.43", "other_bonds_changed": {"made": {"In–O(Y)": 2}}, "gap_at_Γ_eV": {"r²SCAN+rVV10": 1.49, "PBE0-D3(BJ)": 3.39}}, "atoms_about_M_at_the_top_Å": "Ga(M) 0.00 0.00 0.00; O 0.15 0.44 -1.74; O 0.60 -1.71 0.03; O -1.55 -0.01 0.99; O(X) 1.26 1.05 1.10; H(H) 0.38 1.81 0.71; O(Y) -0.56 2.19 0.04; H -1.41 1.87 0.43; Zn -1.34 -0.28 -2.64; In 1.24 2.22 -2.03; Zn 3.10 1.19 0.33; Ga 1.08 1.32 3.02; O -0.19 2.72 2.52; O 3.45 -0.53 1.32; O 1.58 3.61 -0.38; O -3.32 2.21 -0.25; In -0.18 4.16 0.83; O -1.75 4.35 -0.82", "rates": {"25 °C": {"log10_prefactor_per_s": 13.7, "log10_rate_once_there_per_s": -5.2, "log10_rate_at_1_bar_per_s": -20.6, "its_range_over_the_methods": [-26.1, -20.6], "free_energy_of_reaction_eV": 1.37}, "400 °C": {"log10_prefactor_per_s": 13.5, "log10_rate_once_there_per_s": 5.1, "log10_rate_at_1_bar_per_s": -6.8, "its_range_over_the_methods": [-9.2, -6.8], "free_energy_of_reaction_eV": 2.04}, "900 °C": {"log10_prefactor_per_s": 13.5, "log10_rate_once_there_per_s": 8.7, "log10_rate_at_1_bar_per_s": -1.9, "its_range_over_the_methods": [-3.3, -1.9], "free_energy_of_reaction_eV": 2.89}}}, "doubts": ["Some of these results are doubtful; see the notes after them."], "notes_on_the_results": {"doubts": ["The path's stretches weren't all joined by saddles' own descents, so it may have a further hump."]}}], "run_times": ["r²SCAN+rVV10 relaxation of the film alone, in VASP, 3 runs (105 atoms): 842 to 3,823 s each on 16 vCPUs (AMD EPYC).", "a search for the reaction's paths with the learned potential PET-MAD and D3(BJ), 3 runs (108 atoms): 4,049 to 8,733 s each on 8 vCPUs (AMD EPYC).", "r²SCAN+rVV10 search for the saddle and its two sides, in VASP, with the learned potential PET-MAD choosing the steps, 7 runs (108 atoms): 1,012 to 29,141 s each on 16 vCPUs (AMD EPYC, Intel Xeon).", "r²SCAN+rVV10 relaxation of the products, in VASP, with the learned potential PET-MAD choosing the steps, 7 runs (108 atoms): 529 to 2,269 s each on 16 vCPUs (AMD EPYC, Intel Xeon).", "single points in r²SCAN+rVV10, then rev-vdW-DF2, then r²SCAN, then PBE0-D3(BJ), in VASP, 18 runs (3 to 108 atoms): 158 to 14,100 s each on 16 vCPUs (AMD EPYC, Intel Xeon).", "r²SCAN+rVV10 vibrations of the reacting atoms, by finite differences, in VASP, 20 runs (105 to 108 atoms): 1,960 to 6,220 s each on 16 vCPUs (AMD EPYC, Intel Xeon).", "r²SCAN+rVV10 single points with no spin, opposed spins and as a triplet, in VASP, 10 runs (108 atoms): 2,155 to 5,457 s each on 16 vCPUs (AMD EPYC, Intel Xeon).", "r²SCAN+rVV10 relaxation of the film once the gas is taken out, in VASP, with the learned potential PET-MAD choosing the steps, 6 runs (105 atoms): 1,406 to 5,482 s each on 16 vCPUs (AMD EPYC, Intel Xeon).", "r²SCAN+rVV10 relaxation and vibrations of the free gas, in VASP (3 atoms): 507 s on 16 vCPUs (Intel Xeon)."]}